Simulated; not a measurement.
{"formula": "VIrPd2", "space_group": "Ama2", "property": "plasma frequency and Fermi velocity", "method": {"name": "r²SCAN", "program": "The DFT code and BoltzTraP2 26.3.1", "known_error": "In our tests on 28 metals, its plasma frequencies missed the measured ones by 13% in the median and were mostly too high, most of all in the magnets Fe and FeSn, at 1.7 and 2.6 times the measured."}, "notes": ["BoltzTraP2 interpolated the bands from 693 irreducible k-points. The sums over the Fermi surface are at 300 K, without spin–orbit coupling. The plasma frequency is Drude's, unscreened. All electrons are taken to have one mean free path λ, which isn't calculated. Correlations that make electrons heavier are left out.", "These are the figures of the magnetic order that is given, and can change much with that order.", "The remaining notes are on the crystal's structure and ground state.", "r²SCAN can give a metal moments that are too large, or that the real one lacks, and can choose the wrong order."], "caution": "The crystal's structure or ground state is in some doubt; see the notes after the results.", "structure": {"cell": {"a": 4.377, "b": 9.403, "c": 5.509}, "sites": [["V", "4b", 0.25, 0.1608, 0], ["Ir", "4b", 0.25, 0.4184, 0.2565], ["Pd", "4b", 0.25, 0.1677, 0.5063], ["Pd", "4b", 0.25, 0.4129, 0.7515]], "relaxed_in": "r²SCAN", "starting_structure": "a calculated one from the Open Quantum Materials Database"}, "values": {"plasma_frequency_eV": 2.38, "rms_fermi_velocity_1e5_m_per_s": 1.86, "resistivity_times_mean_free_path_1e-16_ohm_m2": 17.7, "lowest_plasma_frequency_eV": 1.29, "highest_plasma_frequency_eV": 3.05, "resistivity_times_mean_free_path_along_best_axis_1e-16_ohm_m2": 11.3, "resistivity_times_mean_free_path_along_worst_axis_1e-16_ohm_m2": 46.2}, "ground_state": {"method": "r²SCAN", "program": "dft", "energy_above_hull_meV_per_atom": 86, "magnetic_order": "antiferromagnetic", "kind_of_order_is_decided_in_this_method": false}, "notes_on_the_results": {"notes": ["The plasma frequency is 3.05 eV along b, 2.47 along c and 1.29 along a, with a root mean square of 2.38. On their own k-mesh, these sums have 0.90 states per eV and atom at the Fermi level.", "The resistivity times λ is 11.3 × 10⁻¹⁶ Ω m² along b, 16.8 along c and 46.2 along a, with a harmonic mean of 17.7.", "The remaining notes are on the crystal's structure and ground state.", "The magnetic order is undecided, since the lowest states are too close to rank with confidence."]}, "run_times": {"this_property": ["r²SCAN single point with band energies, 7 runs (16 atoms, 384 k-points, spin-polarised): from 62 s (bands at 231 k-points) to 4.2 min (bands at 320 k-points) on 16 vCPUs, summing to 19 min.", "BoltzTraP2, band interpolation and Boltzmann transport, 3 runs (16 atoms, 30 bands): from 7 s (107 irreducible k-points) to 10 s (693 irreducible k-points) on 4 vCPUs (AMD EPYC), summing to 24 s.", "Together these used 5.0 vCPU-hours."]}}